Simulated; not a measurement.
{"formula": "Ca3Mg2", "space_group": "Fdd2", "property": "orbital make-up of the electronic states", "method": {"name": "r²SCAN, with Löwdin's projections of the states", "program": "our DFT code", "known_error": "In our tests on 61 crystals, our DFT code and VASP agreed within 0.05 eV on a centre and 1 point on a share nine times in ten, but another choice of orbitals often changes a share by 10 to 60% of itself, and typically moves a centre by 0.1 eV, or by 0.3 for an early metal's d and 0.7 for a metal's p."}, "notes": ["Our DFT code projects the states on free atoms' orbitals, made orthogonal by Löwdin's method, and our own script averages over energy, so counts and shares are approximate.", "Densities of states are of both spins, and are converged to about 5%, except beside narrow peaks and in dips. Those at the Fermi level are averaged over about 0.1 eV, so beside a steep edge they take in its tail.", "The empty d shell of Ca is projected on for the shares, and not for the counts.", "The d shell of Ca is wide enough to take in part of the neighbours' states, so its weight at the Fermi level can be too high."], "caution": "Some of these results are doubtful; see the notes after them.", "structure": {"cell": {"a": 12.097, "b": 17.352, "c": 6.515}, "sites": [["Ca", "8a", 0, 0, 0], ["Ca", "16b", 0.0363, 0.1048, 0.4985], ["Mg", "16b", 0.0196, 0.2029, 0.9657]], "relaxed_in": "r²SCAN", "starting_structure": "a calculated one from the Alexandria database"}, "values": {"states_at_the_fermi_level_per_eV_per_atom": 0.9, "mean_states_per_eV_per_atom_in_ranges_from_the_fermi_level": {"−1.5 to 0 eV": 0.62, "−0.3 to 0 eV": 0.8, "0 to 0.3 eV": 1.02, "0 to 1.5 eV": 1.02}, "shares_at_the_fermi_level_percent": {"Ca 3d": 55, "the rest": 45}, "states_at_the_fermi_level_per_eV_per_atom_of_its_element": {"Ca 3d": 0.84}}, "ground_state": {"method": "r²SCAN", "program": "our DFT code", "energy_above_hull_meV_per_atom": 113, "magnetic_order": "none"}, "notes_on_the_results": {"notes": ["This analysis names no shell of its elements.", "Within 1.5 eV of the Fermi level the density of states, per eV and atom and averaged over about 0.1 eV, is highest (1.23) at +0.40 eV. Within 1.5 eV of the Fermi level it is lowest (0.50) at the lower end of that range.", "The rest of the states lies in shells that aren't named, such as most elements' outer s, or in no orbital, as between the atoms. At the Fermi level it is so large that the named shells are a poor description. Most metals' empty p shells aren't projected on, so their neighbours' counts and shares take in part of that weight.", "The remaining notes are on the crystal's structure and ground state.", "Another structure of this formula, one from Alexandria in space group P4/mbm, lies 62 meV per atom below the crystal."]}, "run_times": {"this_property": ["Our DFT code, r²SCAN single point with density of states (10 atoms, 7×7×7 k-mesh, 12×12×12 k-mesh for the density of states): 2.1 min on 16 vCPUs (Intel Xeon)."]}}